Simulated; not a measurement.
{"formula": "CaZr2Zn9", "space_group": "R-3m", "property": "magnetic ground state among collinear orders", "method": {"name": "r²SCAN", "program": "dft", "known_error": "On metals with no moment on V to Ni or in an f shell in our tests, it told rightly whether a magnet has a net moment or is an antiferromagnet in 4 of 7, gave moments to 7 of 18 that have no magnetic order, and made weak magnets' moments several times too large. Its competing phases and elements may have used any of our builds. Put on one zero, their energies agreed within 0.13 meV per atom in nine of ten, but about one magnetic run in fifty ended in another state."}, "notes": ["The moments are spins alone, and a site's is that within a sphere whose radius is about 0.4 of its atom's shortest bond.", "r²SCAN can give a metal moments that are too large, or that the real one lacks, and can choose the wrong order."], "caution": "Some of these results are doubtful; see the notes after them.", "values": {"magnetic_order": "ferromagnetic", "kind_of_order_is_decided_in_this_method": true, "net_moment_μB_per_formula_unit": 1.94, "magnetisation_T": 0.11, "site_moments_μB": {"Zr": 0.56}, "spin_polarisation_at_fermi_level_percent": -5, "list_of_orders": [{"order": "parallel spins", "energy_meV_per_magnetic_atom": 0}, {"order": "spins opposed in none of the Zr–Zr pairs at 3.20 Å and all at 7.35 Å", "energy_meV_per_magnetic_atom": 11.8}, {"order": "spins opposed in 1/6 of the Zr–Zr pairs at 3.20 Å and all at 7.35 Å", "energy_meV_per_magnetic_atom": 13.8}, {"order": "spins opposed in 1/3 of the Zr–Zr pairs at 3.20 Å and all at 7.35 Å (0.4 μB on Zr)", "energy_meV_per_magnetic_atom": 18.3}]}, "structure": {"cell": {"a": 5.252, "c": 25.171}, "sites": [["Ca", "3a", 0, 0, 0], ["Zr", "6c", 0, 0, 0.1461], ["Zn", "3b", 0, 0, 0.5], ["Zn", "6c", 0, 0, 0.3352], ["Zn", "18h", 0.1634, 0.8366, 0.2486]], "relaxed_in": "r²SCAN", "starting_structure": "a calculated one from the Alexandria database"}, "ground_state": {"method": "r²SCAN", "program": "dft", "energy_above_hull_meV_per_atom": 6}, "notes_on_the_results": {"notes": ["By their coarse meshes of k-points, the list's energies can be several meV off.", "The polarisation is averaged over about 0.1 eV, and is negative since it favours the minority spin.", "This is the lowest state found from ten collinear starts. The list's distances and energies, per Zr, are from rougher runs with fewer k-points, on the structure relaxed from parallel spins. With the two compared states relaxed and with the full k-points, the best other state (spins opposed in 1/3 of the pairs at 3.20 Å and all at 7.35 Å) lies 11.2 meV per Zr higher. The list leaves out further states, from +26 up."]}}